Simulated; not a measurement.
{"formula": "C9H10N2O5", "space_group": "P-1", "property": "spin–orbit splittings at the band edges", "method": {"name": "r²SCAN with spin–orbit coupling", "program": "dft", "known_error": "In our tests on 11 semiconductors with no atom heavier than tellurium, r²SCAN's split-off energies were typically 5% under the measured ones (in Carrier and Wei, arXiv:cond-mat/0403409), while its gaps are usually too narrow, and its spin splittings have had only one test against measurement (Sakano et al., arXiv:1205.3005)."}, "notes": ["The bands, and so the gap, were made self-consistent with spin–orbit coupling, with no atom moved.", "The crystal has an inversion, which with time reversal keeps every level twofold, so no band's spins are split.", "Coordinates of k are in the reciprocal axes of the conventional cell.", "The remaining notes are on the crystal's structure and ground state.", "In a crystal of molecules, the gap in r²SCAN+rVV10 was typically 35 to 45% narrower than by G₀W₀ in our tests."], "values": {"r²SCAN_gap_without_the_coupling_eV": 3.61, "r²SCAN_gap_with_the_coupling_eV": 3.61, "valence_top_at": "zone-boundary point k = (0, 0, 0.5)", "conduction_bottom_at": "zone-boundary point k = (0.5, 0, 0)", "valence_spin_splitting_meV": 0, "valence_spin_splitting_coefficient_α_eV_Å": 0, "conduction_spin_splitting_meV": 0, "conduction_spin_splitting_coefficient_α_eV_Å": 0}, "structure": {"cell": {"a": 5.054, "b": 7.447, "c": 12.919, "alpha": 75.28, "beta": 82.43, "gamma": 78.27}, "sites": [["C", "2i", 0.0107, 0.3268, 0.4282], ["C", "2i", 0.0337, 0.2494, 0.0629], ["C", "2i", 0.0416, 0.7941, 0.4626], ["C", "2i", 0.0695, 0.1037, 0.1674], ["C", "2i", 0.1038, 0.556, 0.2323], ["C", "2i", 0.1382, 0.4177, 0.704], ["C", "2i", 0.2578, 0.2862, 0.3696], ["C", "2i", 0.2663, 0.2262, 0.9792], ["C", "2i", 0.3045, 0.4041, 0.2694], ["H", "2i", -0.0154, 0.6136, 0.9184], ["H", "2i", 0.1203, 0.9735, 0.6893], ["H", "2i", 0.1579, 0.7553, 0.9659], ["H", "2i", 0.1388, 0.6539, 0.1564], ["H", "2i", 0.2996, 0.3012, 0.732], ["H", "2i", 0.3189, 0.8379, 0.3366], ["H", "2i", 0.4074, 0.1661, 0.4034], ["H", "2i", 0.4301, 0.6524, 0.4452], ["H", "2i", 0.4362, 0.0605, 0.889], ["H", "2i", 0.4941, 0.3786, 0.2212], ["O", "2i", 0.1451, 0.0797, 0.5779], ["O", "2i", 0.1451, 0.884, 0.7656], ["O", "2i", 0.265, 0.0823, 0.9359], ["O", "2i", 0.2809, 0.9904, 0.1887], ["O", "2i", 0.4357, 0.3274, 0.9538], ["N", "2i", 0.1861, 0.5284, 0.6074], ["N", "2i", 0.2858, 0.7607, 0.4126]], "relaxed_in": "r²SCAN+rVV10", "starting_structure": "a measured one from the Crystallography Open Database"}, "ground_state": {"method": "r²SCAN+rVV10", "program": "dft", "energy_above_hull_meV_per_atom": 172, "magnetic_order": "none"}, "notes_on_the_results": {"notes": ["Without the coupling, neither edge is a threefold level that lies clear of the other bands, so no split-off energy is given.", "The remaining notes are on the crystal's structure and ground state.", "Its volume ends 6% smaller than in the measured structure from which it began. The calculation leaves out thermal and zero-point expansion."]}, "run_times": {"this_property": ["r²SCAN single point, 2 runs (52 atoms): 6 s (24 k-points) and 17 s (100 k-points) on 16 vCPUs (AMD EPYC).", "r²SCAN single point with band energies, 3 runs (52 atoms, 24 k-points): from 7 s (bands at 30 k-points) to 23 s (bands at 110 k-points) on 16 vCPUs (AMD EPYC), summing to 43 s.", "r²SCAN+SOC single point with band energies (52 atoms, 24 k-points, with a search for the band edges over many further k-points): 19 s on 16 vCPUs (AMD EPYC).", "Together these used 23 vCPU-minutes."]}}